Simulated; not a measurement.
{"formula": "LaCu3Zn2", "space_group": "Cmmm", "property": "electric field gradients and quadrupole couplings", "method": {"name": "r²SCAN", "program": "dft", "known_error": "In our tests on 74 crystals, 83 quadrupole couplings of various elements lay typically 10% from the measured ones, and within 25% four times in five, though small ones can be far off."}, "notes": ["The gradients are for atoms at rest. Vzz is the tensor's principal value of largest size. A coupling is the size of eQVzz/h, for the isotope's tabulated quadrupole moment Q (Stone, IAEA, INDC(NDS)-0833, 2021). A site's number counts its element's sites in the structure's order."], "caution": "Some of these results are doubtful; see the notes after them.", "structure": {"cell": {"a": 5.262, "b": 9.01, "c": 4.162}, "sites": [["La", "2a", 0, 0, 0], ["Cu", "2c", 0.5, 0, 0.5], ["Cu", "4i", 0, 0.3381, 0], ["Zn", "4f", 0.25, 0.25, 0.5]], "relaxed_in": "r²SCAN", "starting_structure": "a guess, made by putting other elements into another crystal's structure, and relaxing or resizing it with learned potentials"}, "values": {"sites": {"La": {"Vzz_1e21_V_per_m2": 5.47, "asymmetry": 0.24, "isotope": "139La", "quadrupole_coupling_size_MHz": 27.3, "highest_NQR_line_MHz": 5.81}, "Cu1": {"Vzz_1e21_V_per_m2": 3.2, "asymmetry": 0.95, "Vzz_axis": "along a", "isotope": "63Cu", "quadrupole_coupling_size_MHz": 17.0, "highest_NQR_line_MHz": 9.69}, "Cu2": {"Vzz_1e21_V_per_m2": -2.99, "asymmetry": 0.56, "Vzz_axis": "along c", "isotope": "63Cu", "quadrupole_coupling_size_MHz": 15.9, "highest_NQR_line_MHz": 8.37}, "Zn": {"Vzz_1e21_V_per_m2": 2.92, "asymmetry": 0.74, "isotope": "67Zn", "quadrupole_coupling_size_MHz": 8.61, "highest_NQR_line_MHz": 2.38}}}, "ground_state": {"method": "r²SCAN", "program": "dft", "energy_above_hull_meV_per_atom": 0, "magnetic_order": "none"}, "notes_on_the_results": {"notes": ["By Löwdin's projections, Cu1's d orbitals hold 9.78 electrons, and dxy + dx²−y² − (dxz + dyz)/2 − dz² is 0.00, with z along the axis of Vzz; Cu2's d orbitals hold 9.76 electrons, and dxy + dx²−y² − (dxz + dyz)/2 − dz² is 0.00, with z along the axis of Vzz. These counts move charge from anions to cations, so they compare only between sites with like neighbours, and to about 0.03 electron. A positive imbalance makes Vzz more positive, but uneven p orbitals, which aren't counted, often outweigh it.", "At La and Zn, a coarser mesh of k-points may change the gradient by up to a quarter, or by 0.04 × 10²¹ V/m² where it is small.", "Where the asymmetry is near 1, Vzz's sign and axis say little.", "The remaining notes are on the crystal's structure and ground state.", "Learned potentials relaxed some other structures of this formula and put them higher, and DFT didn't calculate them, so one may still be lower."]}, "run_times": {"this_property": ["r²SCAN single point with electric field gradients (6 atoms, 3,780 k-points): 24 s on 16 vCPUs (AMD EPYC).", "r²SCAN single point with electric field gradients (6 atoms, 1,872 k-points): 46 s on 4 vCPUs (AMD EPYC).", "r²SCAN single point (6 atoms, 864 k-points): 30 s on 4 vCPUs (AMD EPYC).", "Together these used 11 vCPU-minutes."]}}